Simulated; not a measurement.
{"formula": "C12H10Cl2N2S2", "space_group": "Cc", "property": "refractive index and optical absorption", "method": {"name": "r²SCAN+rVV10 by independent particles, moved to HSE06's gap, without excitons, local fields, phonons or spin–orbit coupling", "program": "dft", "known_error": "In our tests on three crystals of molecules or rare-gas atoms the refractive index was 6 to 9% too high, partly because their relaxed cells are denser than the measured ones."}, "notes": ["Local fields, which are strong in a molecule or a molecular ion, would lower the index most along its bonds, and can halve the birefringence.", "The onsets rest on HSE06's gap, which is too narrow in such crystals, and leave out excitons, which lower a real edge and so take back much of that error, or reverse it. In our two tests, that gap lay 0.3 and 0.4 eV above the measured edge of absorption.", "Coordinates of k are in the reciprocal axes of the conventional cell.", "The remaining notes are on the crystal's structure and ground state.", "In a crystal of molecules, the gap in r²SCAN+rVV10 was typically 35 to 45% narrower than by G₀W₀ in our tests."], "structure": {"cell": {"a": 6.635, "b": 14.698, "c": 13.085, "beta": 96.59}, "sites": [["C", "4a", 0, -0.0073, 0], ["C", "4a", 0.028, 0.3615, 0.299], ["C", "4a", 0.0746, 0.4538, 0.2871], ["C", "4a", 0.1029, 0.1503, 0.0112], ["C", "4a", 0.1636, 0.2951, 0.276], ["C", "4a", 0.2018, 0.0325, 0.534], ["C", "4a", 0.2569, 0.4768, 0.2483], ["C", "4a", 0.306, 0.1267, 0.0424], ["C", "4a", 0.3504, 0.317, 0.242], ["C", "4a", 0.3492, 0.0335, 0.0537], ["C", "4a", 0.3914, 0.4095, 0.2282], ["C", "4a", 0.4534, 0.4141, 0.49], ["H", "4a", 0.2408, 0.1039, 0.543], ["H", "4a", 0.2115, 0.4473, 0.9499], ["H", "4a", 0.2934, 0.4521, 0.737], ["H", "4a", 0.3139, -0.0017, 0.8374], ["H", "4a", 0.2992, 0.3927, 0.4661], ["H", "4a", 0.3834, 0.3627, 0.9903], ["H", "4a", 0.3856, 0.158, 0.8257], ["H", "4a", 0.4573, 0.0834, 0.2879], ["H", "4a", 0.5043, 0.0132, 0.0786], ["H", "4a", 0.5339, 0.4278, 0.2005], ["N", "4a", 0.3539, 0.4295, 0.9779], ["N", "4a", 0.4513, 0.0202, 0.3187], ["S", "4a", 0.0352, 0.2644, 0.7215], ["S", "4a", 0.5015, 0.207, 0.0635], ["Cl", "4a", 0.0307, 0.2637, 0.998], ["Cl", "4a", 0.0937, 0.1828, 0.2921]], "relaxed_in": "r²SCAN+rVV10", "starting_structure": "a measured one from the Crystallography Open Database"}, "values": {"refractive_index_at_long_wavelengths": 1.96, "electronic_permittivity": 3.83, "refractive_index_at_589_nm": 2.06, "refractive_index_at_589_nm_by_polarisation": {"perpendicular to the ab plane": 1.84, "along a": 2.06, "along b": 2.26}, "birefringence_at_long_wavelengths": 0.35, "birefringence_at_589_nm": 0.421, "abbe_number": 10, "onset_of_direct_absorption_at_1_per_μm_eV": 3.41, "onset_above_band_gap_eV": 0.02, "onset_of_direct_absorption_at_10_per_μm_eV": 3.45, "direct_absorption_at_589_nm_per_μm": 0, "efficiency_of_an_ideal_solar_cell_0.5_μm_thick_by_direct_absorption_percent": 1.4}, "ground_state": {"method": "r²SCAN+rVV10", "program": "dft", "energy_above_hull_meV_per_atom": 269, "magnetic_order": "none"}, "notes_on_the_results": {"notes": ["Every transition is moved up by 0.72 eV, which makes the least direct gap 3.41 eV, as in HSE06. The band gap in HSE06 is 3.38 eV, and without phonons nothing is absorbed between the two.", "The transition across r²SCAN+rVV10's least direct gap, at the zone-boundary point k = (0, 1, 0), is weak: its Kane energy 2|p|²/m is 0.73 eV, as a mean over polarisations. The first transition at that point whose mean Kane energy is 1 eV or more lies 0.76 eV higher. But absorption is strong just above that gap, so the transition across the least direct gap doesn't describe the edge.", "The polarisations' onsets lie close together: their spread, from where one reaches 1 per μm to where all do, is 0.05 eV.", "Up to 10 eV, the mean ε₂, smoothed by 0.1 eV, has 5 peaks, of which the lowest in energy and the most prominent are 6.0 at 3.6 eV, 3.2 at 4.0 eV, 3.7 at 4.8 eV and 3.6 at 5.8 eV.", "The remaining notes are on the crystal's structure and ground state.", "Its volume ends 5% smaller than in the measured structure from which it began. The calculation leaves out thermal and zero-point expansion."]}, "run_times": {"this_property": ["HSE06 single point with band energies (56 atoms, 24 k-points, bands at 4 k-points): 90 s on 32 vCPUs (Intel Xeon).", "r²SCAN+rVV10 single point with independent-particle optics (56 atoms, 30 k-points, 240 bands, k·p interpolation between the k-points): 69 s on 16 vCPUs (Intel Xeon).", "r²SCAN+rVV10 single point with independent-particle optics (56 atoms, 30 k-points, 1 k-point for the optics, 82 empty bands): 38 s on 16 vCPUs (AMD EPYC).", "Together these used 77 vCPU-minutes."]}}